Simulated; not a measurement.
{"step": "SiHOH* → SiOH* + H*", "face": "Ru(0001)", "about": "Part of a network of reactions for the thermal atomic layer deposition of Ru on itself. The slab was cut from the crystal at rev-vdW-DF2's lattice (a = 2.711, c = 4.276 Å), and is 6.4 Å thick, with its lowest 50% of atoms held. In rev-vdW-DF2's tests of this slab with Cl, CO and an adatom, a finer k-mesh than the energies' moved an energy of adsorption by up to 0.01 eV (0.5%), a wider cell (where the site was the same) by 0.01 eV (0.6%), and more held layers by 0.07 eV (3.3%), where the percentages are of those energies' mean size.", "method": "Plane-wave PAW DFT in our DFT code. rev-vdW-DF2 made the structures and vibrations, from starts that learned potentials proposed, and r²SCAN+rVV10, optB88-vdW and RPBE are single points on those structures. optB88-vdW is close kin to rev-vdW-DF2, so their agreement shows little, and RPBE has no dispersion, so it binds large fragments too weakly. A star marks what is adsorbed. Each fragment is alone in its cell on a clean face, where a film that grows is crowded and rough. Energies are electronic, with no zero-point energy unless they say so. The slab is Ru64, with its lowest 32 atoms held, in a cell of 1.02 nm² by 22.5 Å, with a dipole correction. Its k-mesh is 2×2 shifted for structures and 3×3 shifted for energies, which are extrapolated from a Gaussian smearing of 0.2 eV. Each energy had a search for lower electronic states. rev-vdW-DF2's also tested for a magnet, and the other methods have spin only where it found one. Wavenumbers are with the slab held still, so by the reduced mass the stretch of a bond to one of its atoms is too low, by up to about half where that atom is much the lighter. Reactants and products are each at their lowest found, and apart, from runs that aren't among those timed here. Atoms count as bonded within 1.22 times the sum of their covalent radii plus 0.1 Å, and hollows of different stacking aren't told apart.", "search": "The learned potential PET-MAD began 18 scans and 40 guesses with the bonds half made, and refined the lowest, which it also tried at 24 other places. Another learned potential climbed from 32 copies of the lowest tops. DFT tried 2 of the lowest paths, and a lower one may exist. Moves between sites and conformers are taken to be faster than the step. One calculator jumped between all these structures, which is the likely cause of any warning on its trajectory's energy.", "known_errors": ["Against 15 barriers of small molecules on Ru, Rh, Ir and NiAl, derived from measurements (three are those of functionals that match molecular beams, one of them RPBE), the mean absolute error was 0.41 eV (46% of the mean size) in rev-vdW-DF2, 0.50 (55%) in r²SCAN+rVV10, 0.35 (39%) in optB88-vdW and 0.16 (18%) in RPBE. On average rev-vdW-DF2 put the 7 from the gas 0.56 eV (77%) too low, the 5 splittings on the surface 0.29 eV (31%) too low and the 3 recombinations 0.28 eV (22%) too high. In rev-vdW-DF2, 29 differences between them of over 0.2 eV (0.87 on average) were 58% off, and 86% had the right sign. So rev-vdW-DF2 missed our pass mark (0.2 eV and 25%, with differences under 50% off and 85% right in sign). RPBE met it. Trends between faces are barely tested. No measured case had a halogen, a precursor or a large ligand, or was on Mo or a silicide.", "A random 162 steps were searched again on PET-MAD alone, about three times as hard and from another seed. In rev-vdW-DF2 its top was over 0.1 eV lower (about 14% of a typical barrier) in 24, and that much higher in 11. Only 10 of the lower ones were converged saddles that lead to the products, and those were at most 0.5 eV lower.", "As a test of the program alone, VASP made r²SCAN+rVV10 single points on the same structures for 1099 steps of smaller fragments without spin. Its barriers differed from our DFT code's by a mean 0.004 eV (0.6% of their mean size), and by at most 0.03."], "outcome": "In DFT a rough band between a minimum of the reactants and one of the products showed no saddle above both, so the top is the highest minimum on it.", "top_above_the_reactants_eV": {"rev-vdW-DF2": 0.0, "r²SCAN+rVV10": 0.0, "optB88-vdW": 0.0, "RPBE": 0.0, "range": "0.00 eV, of values near zero (0.00 eV without RPBE)"}, "reaction_energy_eV": {"rev-vdW-DF2": -0.17, "r²SCAN+rVV10": -0.15, "optB88-vdW": -0.16, "RPBE": -0.15, "range": "0.02 eV, 13% of their mean size (0.02 eV without RPBE)", "signs": "agree"}, "rates": {"about": "By transition-state theory, at kT/h over the highest in free energy of the top and the two sides, with no tunnelling, diffusion or count of equivalent paths. Where two fragments meet, a constant is per site, and is to be multiplied by both coverages. The adsorbate's atoms vibrate harmonically on a rigid slab, with imaginary modes and those under 50 cm⁻¹ raised to that, which understates the entropy of what is loosely bound.", "°C": [200, 300, 400], "forward": "In every method its free energy only falls, so it's at the theory's ceiling of kT/h, about 1e13 per s.", "backward": {"rev-vdW-DF2_zero_point_change_to_the_top_eV": 0.0, "rev-vdW-DF2_prefactor_over_the_top_at_300_°C_per_s": "7.4e+12", "log10_rate_constant_per_s": {"rev-vdW-DF2": [10.8, 11.2, 11.5], "r²SCAN+rVV10": [11.0, 11.4, 11.7], "optB88-vdW": [10.9, 11.3, 11.6], "RPBE": [11.1, 11.4, 11.7], "range": [0.3, 0.2, 0.2], "range_without_RPBE": [0.2, 0.2, 0.2]}}}, "in_rev-vdW-DF2": {"apart": {"SiHOH*": "Si to 3 Ru; H to 1 Ru", "H*": "H to 3 Ru", "SiOH*": "Si to 3 Ru"}, "along_the_path": {"before": {"eV_against_the_top_on_the_structures_mesh": 0.0, "parting_Si3–H4_Å": 2.03, "bonded": "Si to 3 Ru; H to 1 Ru"}, "top": {"eV_against_the_top_on_the_structures_mesh": 0.0, "parting_Si3–H4_Å": 2.03, "bonded": "Si to 3 Ru; H to 1 Ru"}, "after": {"eV_against_the_top_on_the_structures_mesh": -0.17, "parting_Si3–H4_Å": 3.19, "bonded": "Si to 3 Ru; H to 3 Ru"}}, "at_the_top": {"bonds_to_the_slab_Å": {"Si3–Ru(s)": [2.33, 2.37, 2.38], "H4–Ru(s)": [1.66]}, "own_bonds_Å": {"O1–H2": 0.97, "O1–Si3": 1.65}, "bader_charge_e": 0.42, "bader_charges_e": {"O1": -1.38, "H2": 0.58, "Si3": 1.41, "H4": -0.2}, "work_function_eV": {"clean": 5.3, "with_it": 4.97}, "d_band_centre_of_the_bonded_atoms_when_clean_eV": -1.46, "largest_move_of_a_slab_atom_Å": 0.13, "wavenumbers_cm-1": "92 105 186 218 234 250 323 346 766 897 1814 3711", "structure_Å": "O1 0.00 0.00 3.39; H2 -0.71 0.46 3.87; Si3 -0.06 0.04 1.75; H4 1.69 -0.98 1.70; Ru(s) -1.51 -0.79 0.05; Ru(s) 1.35 -0.78 0.08; Ru(s) -0.08 1.70 0.05"}}, "notes": ["Another path has a saddle in rev-vdW-DF2, at +0.15 eV from this top."], "doubts": ["Some of these results are doubtful; see the notes after them."], "notes_on_the_results": {"doubts": ["SiHOH* is 0.13 eV higher in rev-vdW-DF2 in the lowest pose found with no bond past the usual limit."]}, "run_times": ["a search for a fragment's poses with the learned potential PET-MAD (68 atoms): 159 s on 16 vCPUs (AMD EPYC).", "a search for a step's saddles with the learned potential PET-MAD (68 atoms): 1,109 s on 16 vCPUs (AMD EPYC).", "rev-vdW-DF2 search for a saddle and its ends in our DFT code, with the learned potential PET-MAD choosing the steps (68 atoms): 834 s on 16 vCPUs (AMD EPYC).", "rev-vdW-DF2 relaxation of a slab in our DFT code (64 atoms): 29 s on 16 vCPUs (AMD EPYC).", "rev-vdW-DF2 single point on a slab in our DFT code, with a search for lower electronic states, 3 runs (64 to 68 atoms): 16 to 350 s each on 16 vCPUs (AMD EPYC).", "r²SCAN+rVV10 single point on a slab in our DFT code, with a search for lower electronic states, 2 runs (64 to 68 atoms): 130 to 218 s each on 16 vCPUs (AMD EPYC).", "optB88-vdW single point on a slab in our DFT code, with a search for lower electronic states, 2 runs (64 to 68 atoms): 32 to 73 s each on 16 vCPUs (AMD EPYC).", "RPBE single point on a slab in our DFT code, with a search for lower electronic states, 2 runs (64 to 68 atoms): 24 to 57 s each on 16 vCPUs (AMD EPYC).", "searches for saddles and their ends with a learned potential, and not DFT (68 atoms): 18 s on one shared H100.", "rev-vdW-DF2 force constants of an adsorbate by finite differences in our DFT code (68 atoms): 439 s on 16 vCPUs (AMD EPYC)."]}